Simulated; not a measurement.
{"step": "(CH3)3CNH2* → CH3C(CH2)(CH3)NH2* + H*", "covered_by": "CO*, 8 in the cell, or 7.8 a nm²", "face": "Ir(111)", "about": "Part of a network of reactions for the thermal atomic layer deposition of Ir on itself. The slab was cut from the crystal at rev-vdW-DF2's lattice (a = 3.859 Å), and is 11.1 Å thick, with its lowest 67% of atoms held. In rev-vdW-DF2's tests of this slab with Cl, CO and an adatom, a finer k-mesh than the energies' moved an energy of adsorption by up to 0.02 eV (1.0%), a wider cell (where the site was the same) by 0.05 eV (2.3%), and more held layers by 0.06 eV (2.9%), where the percentages are of those energies' mean size.", "method": "Plane-wave PAW DFT in our DFT code. rev-vdW-DF2 made the structures and vibrations, from starts that learned potentials proposed, and r²SCAN+rVV10, optB88-vdW and RPBE are single points on those structures. optB88-vdW is close kin to rev-vdW-DF2, so their agreement shows little. RPBE has no dispersion, so it binds large fragments too weakly, to the slab and to each other. A star marks what is adsorbed. Energies are electronic, with no zero-point energy unless they say so. PET-MAD ran with D3 dispersion. The slab is Ir96, with its lowest 64 atoms held, in a cell of 1.03 nm² by 30 Å, with a dipole correction. Its k-mesh is 2×2 shifted for structures and 3×3 shifted for energies, which are extrapolated from a Gaussian smearing of 0.2 eV. Each energy had a search for lower electronic states. rev-vdW-DF2's also tested for a magnet, and the other methods have spin only where it found one. In a bond or a structure the slab's atoms are marked (s) and the layer's (l), and z is from the slab's highest atom under the layer alone. Atoms count as bonded within 1.22 times the sum of their covalent radii plus 0.1 Å, and hollows of different stacking aren't told apart. Wavenumbers are with the slab held still, so by the reduced mass the stretch of a bond to one of its atoms is too low, by up to about half where that atom is much the lighter. The layer is held still too, so the stretch of a heavy atom's bond to one of its light atoms can be several times too low. The layer's copies are spectators, and whatever the equation names is added to them. Every structure has that same count, which stay whole on the slab but are arranged anew, and its energy is taken against the layer alone, as its own search arranged it, which needn't be the lowest way. What is added can squeeze the spectators into the rest of a small cell, which can cost more than on a wide face at this coverage. Only a metal atom that is added, bare or in a complex, may bond to spectators, and not if one of its ligands is their like. Any other bond to one counts as another species, and so as another step. Whether such a layer would form, or last at a process's temperature, isn't tested here. Each reactant and product is at its lowest found, in a cell of its own with the whole layer.", "the_layer_alone_in_rev-vdW-DF2": {"copies_by_their_bonds": {"C to 1 Ir": 8}}, "search": "The learned potential PET-MAD began 18 scans and 40 guesses with the bonds half made, tried tops in 64 further arrangements of the spectators, and refined the lowest. DFT tried 3 of its lowest paths, and a lower one may exist. Moves between sites, of the spectators too, are taken to be faster than the step.", "known_errors": ["Against 15 barriers of small molecules on Ru, Rh, Ir and NiAl, derived from measurements (three are those of functionals that match molecular beams, one of them RPBE), the mean absolute error was 0.41 eV (46% of the mean size) in rev-vdW-DF2, 0.50 (55%) in r²SCAN+rVV10, 0.35 (39%) in optB88-vdW and 0.16 (18%) in RPBE. On average rev-vdW-DF2 put the 7 from the gas 0.56 eV (77%) too low, the 5 splittings on the surface 0.29 eV (31%) too low and the 3 recombinations 0.28 eV (22%) too high. In rev-vdW-DF2, 29 differences between them of over 0.2 eV (0.87 on average) were 58% off, and 86% had the right sign. So rev-vdW-DF2 missed our pass mark (0.2 eV and 25%, with differences under 50% off and 85% right in sign). RPBE met it. Trends between faces are barely tested. No measured case had a halogen, a precursor or a large ligand, or was on Mo or a silicide.", "That check is of clean faces. Among spectators only two values were checked, water's binding among O on Ru and CO's barrier to burning among O on Rh (with 0.44 of a layer, against the measured 0.5), and the mean absolute error was 0.18 eV (20% of the mean size) in rev-vdW-DF2, 0.33 (37%) in r²SCAN+rVV10, 0.18 (21%) in optB88-vdW and 0.27 (30%) in RPBE. These are too few for a pass.", "A lower arrangement may exist. A fragment that is no step's reactant has seldom had such a start.", "Of 161 random states and tops on covered faces, a search twice as long from another seed found one lower by over 0.1 eV for 29 (18%), by 1.12 eV at most, and only a higher one for 25. It found one for 1 of the 2 that had none.", "In 14 random cases with no spin in the narrower cells, VASP's r²SCAN+rVV10 gave the saddles' heights over their two ends within 0.008 eV of this program's on average (1.0% of their mean size), and 0.04 eV at worst."], "outcome": "The top is a saddle that was converged on DFT's forces, with a negative curvature along its mode. DFT relaxations from its two sides gave the structures before and after it. Those could stop at 0.05 eV/Å, so either may be a shelf and no true minimum.", "top_above_the_reactants_eV": {"covered": {"rev-vdW-DF2": 1.15, "r²SCAN+rVV10": 1.12, "optB88-vdW": 1.31, "RPBE": 1.52, "range": "0.40 eV, 31% of their mean size (0.19 eV without RPBE)"}, "clean": {"rev-vdW-DF2": 0.63, "r²SCAN+rVV10": 0.56, "optB88-vdW": 0.75, "RPBE": 0.9}}, "top_above_the_free_molecule_eV": {"covered": {"rev-vdW-DF2": 0.32, "r²SCAN+rVV10": -0.05, "optB88-vdW": 0.37, "RPBE": 2.66, "range": "2.71 eV, 319% of their mean size (0.42 eV without RPBE)", "signs": "differ"}, "clean": {"rev-vdW-DF2": -0.94, "r²SCAN+rVV10": -1.27, "optB88-vdW": -0.87, "RPBE": 0.47}}, "rise_of_the_top_from_the_clean_face_eV": {"rev-vdW-DF2": 1.26, "r²SCAN+rVV10": 1.22, "optB88-vdW": 1.24, "RPBE": 2.18, "range": "0.96 eV, 65% of their mean size (0.04 eV without RPBE)", "signs": "agree"}, "rates": {"about": "By transition-state theory, at kT/h over the highest in free energy of the top and the two sides, with no tunnelling, diffusion or count of equivalent paths. Where two fragments meet, a constant is per site, and is to be multiplied by both coverages. The adsorbate's atoms vibrate harmonically on a rigid slab, with imaginary modes and those under 50 cm⁻¹ raised to that, which understates the entropy of what is loosely bound. They leave out the layer's own vibrations and the entropy of its arrangements. The products apart have no energy here, so no rise to them is counted.", "°C": [200, 300, 400], "forward": {"rev-vdW-DF2_zero_point_change_to_the_top_eV": -0.13, "rev-vdW-DF2_prefactor_over_the_top_at_300_°C_per_s": "2.1e+12", "log10_rate_constant_per_s": {"rev-vdW-DF2": [1.4, 3.3, 4.7], "r²SCAN+rVV10": [1.7, 3.6, 4.9], "optB88-vdW": [-0.3, 2.0, 3.5], "RPBE": [-2.5, 0.1, 2.0], "range": [4.2, 3.5, 2.9], "range_without_RPBE": [2.0, 1.6, 1.4]}}, "from_the_gas": {"about": "Of an ideal gas that is trapped at every collision, and then either leaves or takes this step, on 15 sites a nm². It assumes a free way to where the path begins, which may be a ready hole in the layer, so the real chance may be orders of magnitude lower.", "collisions_per_site_and_s_at_10_Pa": [9400.0, 8600.0, 7900.0], "log10_chance_per_collision_if_the_way_in_is_free": {"rev-vdW-DF2": [-9.0, -8.4, -7.9], "r²SCAN+rVV10": [-5.1, -5.1, -5.1], "optB88-vdW": [-9.6, -8.8, -8.3], "RPBE": [-33.9, -28.9, -25.4], "range": [28.8, 23.8, 20.3], "range_without_RPBE": [4.5, 3.7, 3.2]}}}, "in_rev-vdW-DF2": {"apart": {"(CH3)3CNH2*": "N to 1 Ir", "H*": "H to 1 Ir"}, "along_the_path": {"before": {"eV_against_the_top_on_the_structures_mesh": -1.16, "parting_C6–H8_Å": 1.11, "bonded": "N to 1 Ir"}, "top": {"eV_against_the_top_on_the_structures_mesh": 0.0, "parting_C6–H8_Å": 1.6, "bonded": "C to 1 Ir; H to 1 Ir; N to 1 Ir"}, "after": {"eV_against_the_top_on_the_structures_mesh": -0.22, "parting_C6–H8_Å": 2.19, "bonded": "C to 1 Ir; H to 2 Ir; N to 1 Ir"}}, "at_the_top": {"bonds_to_the_slab_Å": {"C6–Ir(s)": [2.31], "H8–Ir(s)": [1.64], "N14–Ir(s)": [2.18]}, "own_bonds_Å": {"C1–C5": 1.54, "C5–C6": 1.53, "C5–C10": 1.52, "C5–N14": 1.51}, "bader_charge_e": 0.28, "bader_charges_e": {"C1": 0.01, "C5": 0.3, "C6": -0.13, "C10": 0.01, "N14": -0.93}, "work_function_eV": {"the_layer_alone": 6.23, "with_it": 5.18}, "wavenumbers_cm-1": "834i 100 113 128 160 225 233 243 295 375 388 429 473 520 585 649 748 776 890 919 938 986 1055 1067 1108 1129 1178 1224 1315 1359 1375 1402 1418 1431 1447 1451 1562 1949 2914 2945 2988 2992 3014 3025 3044 3072 3294 3356", "to_the_nearest_spectators_Å": ["H9–C(l) 2.31", "H7–O(l) 2.46", "H13–C(l) 2.52"], "structure_Å": "C1 0.00 0.00 4.18; H2 -0.01 -1.08 3.97; H3 -0.84 0.22 4.86; H4 0.94 0.25 4.71; C5 -0.13 0.83 2.90; C6 -1.43 0.42 2.19; H7 -2.30 0.75 2.77; H8 -1.29 1.63 1.17; H9 -1.43 -0.68 2.14; C10 -0.06 2.31 3.22; H11 0.91 2.57 3.67; H12 -0.86 2.60 3.92; H13 -0.18 2.91 2.31; N14 1.02 0.49 1.99; H15 1.26 -0.50 2.12; H16 1.85 1.02 2.30; Ir(s) -1.85 0.71 -0.06; Ir(s) 0.84 0.70 -0.17; C(l) -3.46 -1.69 1.76; O(l) -4.75 0.85 2.94; C(l) 0.51 5.28 1.80"}}, "notes": ["In RPBE the reactant lies above the free molecule at this structure, so barriers and rates from that state mean little there."], "run_times": ["a search for a fragment's layers with the learned potential PET-MAD (136 atoms): 3,047 s on 16 vCPUs (AMD EPYC).", "anneals by molecular dynamics, and relaxations with a learned potential, and not DFT (112 atoms): 83 s on one shared H100.", "relaxations with a learned potential, and not DFT (112 atoms): 2 s on one shared H100.", "rev-vdW-DF2 relaxation of a slab in our DFT code, 5 runs (112 atoms): 79 to 332 s each on 16 vCPUs (AMD EPYC, Intel Xeon).", "rev-vdW-DF2 single point on a slab in our DFT code, with a search for lower electronic states, 4 runs (112 to 128 atoms): 76 to 1,524 s each on 16 vCPUs (AMD EPYC, Intel Xeon).", "a search for a fragment's poses with the learned potential PET-MAD (112 atoms): 817 s on 16 vCPUs (AMD EPYC).", "a search for a step's saddles with the learned potential PET-MAD, 2 runs (112 to 128 atoms): 1,161 to 1,469 s each on 16 vCPUs (AMD EPYC, Intel Xeon).", "a search for a fragment's poses among spectators with the learned potential PET-MAD (128 atoms): 597 s on 16 vCPUs (Intel Xeon).", "rev-vdW-DF2 search for a saddle and its ends in our DFT code, with the learned potential PET-MAD choosing the steps (128 atoms): 1,324 s on 16 vCPUs (AMD EPYC).", "r²SCAN+rVV10 single point on a slab in our DFT code, with a search for lower electronic states, 2 runs (112 to 128 atoms): 306 to 477 s each on 16 vCPUs (AMD EPYC).", "optB88-vdW single point on a slab in our DFT code, with a search for lower electronic states, 2 runs (112 to 128 atoms): 125 to 153 s each on 16 vCPUs (Intel Xeon).", "RPBE single point on a slab in our DFT code, with a search for lower electronic states, 2 runs (112 to 128 atoms): 60 to 134 s each on 16 vCPUs (AMD EPYC, Intel Xeon).", "rev-vdW-DF2 force constants of an adsorbate by finite differences in our DFT code, 3 runs (128 atoms): 1,210 to 2,696 s each on 16 vCPUs (Intel Xeon)."]}